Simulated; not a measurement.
{"material": "amorphous SiO₂/largely crystalline HfO₂ with an oxide layer of Sc", "family": "dipole layers between amorphous silica and largely crystalline hafnia", "design": {"dopant": "Sc", "codopant": null, "share": 50}, "added_cations_1e14_per_cm2": {"Sc": 7.26}, "method": "Learned potentials made this structure. NEP89 quenched the two films, and PET-MAD relaxed them, and then, with every mass set to 25 u, melted the middle of the stack at 5000 K, held it at 3200 K for 4.5 ps, cooled it to 1400 K in 9 ps and then to 100 K, and relaxed it. r²SCAN at 500 eV (PAW, Γ point, dipole correction) then relaxed it for up to 12 steps, towards 0.12 eV/Å. Atoms tagged 0 stayed where the potentials put them, and those tagged 2 moved as one body. The undoped stacks' and crystalline oxides' values were calculated beforehand in the DFT code, with the same PAW files. A threshold shift is the vacuum step of a blank, which is the same stack with a layer of HfO₂, less this stack's.", "check_against_measurements": "This method missed its check: for six elements, differences between mean shifts were 0.32 V off, where 0.25 was allowed and predicting no change gives 0.44. That supports a large change's direction, and not its size. The other quantities are unchecked. Measured with Sc alone, in other stacks: −0.05 V for a whole film of its oxide, with fixed charge taken out (Adachi et al., ECS Transactions 11(4), 157, 2007).", "limits": "There is no silicon channel, gate metal or fixed charge, and the layer was put at the interface by hand. The potentials have no explicit long-range electrostatics. PET-MAD's energies favour large dipoles more than r²SCAN's do, so it probably exaggerates differences between layers. The slab's free faces can set its gap. The melt's height is fixed by an assumed volume for each oxide, which the added thickness mostly repeats.", "note": "This is one small glass. Its step scatters from glass to glass by 0.6 to 1.2 V, depending on the layer, so only the mean of many is a prediction. A state's shares are as the DFT code divides it among the atoms, and another division would give other shares.", "zero_of_the_shifts": "The blank only adds HfO₂ to HfO₂, which should shift nothing, yet its vacuum step lies 0.26 ± 0.05 V from that of the stack with no layer, for an unknown cause. So the zero of these shifts is unsure by about that much, and those from the blank were mostly more negative than the measured ones. This layer's mean shift is negative from the blank and positive from the stack with no layer, so the calculation doesn't show which way it moves a threshold.", "threshold_shift_of_all_cells_V": {"mean": -0.062, "standard_error": 0.065, "cells": 127, "mean_from_the_stack_with_no_layer": 0.209}, "r2SCAN": {"vacuum_step_hafnia_less_silica_eV": -2.561, "slab_gap_eV": 3.394, "highest_filled_state_shares": {"O": 0.95, "Si": 0.02, "Hf": 0.0, "Sc": 0.03}, "lowest_empty_state_shares": {"O": 0.38, "Si": 0.0, "Hf": 0.62, "Sc": 0.0}, "threshold_shift_V": 1.459, "largest_force_left_eV_per_angstrom": 0.112, "dopants": {"Sc": {"effective_coordination_number": 4.54, "oxygen_bond_angstrom": 2.06, "share_of_its_oxygens_on_Si": 0.56, "share_of_its_oxygens_on_Hf": 0.52}}, "Si_O_Si_bridges": 41, "oxygens_on_one_Si": 15, "O_O_bonds": 0}, "structure_from_the_learned_potentials": {"cell_angstrom": [10.5, 10.5, 29.0], "elements": "O Si O Si O O Si Si O Si O Si O O O O Si O O O O Si Si O O O Si O O O O O Si O O O O Si O O O O Si O O Si Si Si O O O Si O O Si O O O O O O Si Si O O O O O Si Si Si Si O O O O O Hf O Hf O Hf O O O O Hf O O O Hf O O O Hf Hf O O O O O Hf O O O Hf O O O O O Hf Hf Hf Hf Hf Hf O O Hf O O O O Hf Hf O Hf O O Hf O Hf O O O O Hf Hf Hf O O O O O O Sc O O O Sc Sc O O O O Sc Sc Sc O Sc Sc O O", "tags": "11000111100000111010100001100110101010001001010000001100100111111111110012121112111122121221121111122122122212211212212221221212222211112212121111111111111111111111", "positions_angstrom": [[3.026, 10.331, 10.733], [5.865, 3.805, 14.892], [5.775, 4.204, 5.729], [0.482, 7.724, 6.372], [7.397, 4.171, 7.739], [2.889, 3.705, 10.114], [6.704, 1.186, 10.842], [0.037, 10.055, 16.488], [0.852, 3.159, 14.494], [7.151, 4.893, 6.292], [1.87, 5.605, 8.608], [2.647, 4.184, 8.618], [4.549, 8.046, 6.63], [10.038, 4.964, 7.604], [6.832, 2.461, 9.807], [6.433, 4.707, 13.625], [5.818, 7.141, 10.054], [0.224, 9.252, 5.828], [7.352, 7.775, 10.042], [6.677, 8.81, 7.743], [4.341, 4.48, 12.242], [1.114, 0.074, 6.281], [10.056, 5.0, 5.973], [2.691, 8.866, 8.533], [0.391, 0.531, 7.649], [2.246, 7.897, 11.144], [2.935, 4.148, 11.652], [0.072, 7.45, 7.948], [1.223, 1.496, 5.499], [10.26, 5.731, 10.118], [7.997, 1.336, 11.848], [8.544, 4.627, 5.468], [3.115, 8.835, 10.146], [0.797, 4.043, 5.492], [2.282, 2.819, 12.371], [3.434, 2.932, 5.784], [6.918, 10.333, 9.944], [5.918, 7.465, 7.261], [4.088, 4.281, 7.883], [10.306, 6.548, 5.49], [1.596, 10.185, 16.572], [8.363, 1.619, 7.834], [0.286, 5.98, 8.628], [0.071, 1.429, 12.573], [2.669, 10.062, 6.334], [0.729, 2.836, 12.913], [9.507, 0.617, 8.456], [7.537, 9.067, 9.089], [5.611, 6.534, 8.554], [2.092, 7.518, 6.32], [8.942, 9.605, 8.561], [4.738, 3.371, 6.686], [5.407, 1.151, 11.768], [9.852, 0.92, 10.054], [7.131, 2.637, 8.224], [1.788, 3.089, 7.746], [10.048, 6.52, 12.565], [5.706, 2.26, 7.457], [6.842, 6.506, 6.324], [10.315, 3.941, 12.125], [4.686, 8.283, 10.257], [9.466, 0.715, 11.625], [5.388, 5.728, 12.751], [5.808, 6.02, 11.18], [1.876, 5.41, 11.883], [2.8, 0.895, 14.256], [3.81, 9.161, 13.531], [9.438, 9.742, 12.364], [9.906, 9.283, 13.862], [0.239, 5.442, 11.629], [1.808, 2.898, 6.108], [3.081, 8.616, 6.968], [9.965, 0.687, 17.5], [1.966, 9.094, 23.528], [7.022, 3.244, 18.421], [5.467, 9.092, 23.524], [3.906, 9.489, 18.237], [2.467, 4.227, 18.487], [3.778, 5.99, 18.052], [3.717, 2.694, 23.09], [1.928, 0.191, 19.858], [3.526, 1.051, 18.885], [8.955, 7.815, 18.813], [1.64, 6.12, 14.747], [3.72, 4.164, 21.699], [7.219, 4.162, 21.708], [5.586, 4.622, 18.097], [1.975, 6.651, 23.472], [1.682, 5.354, 19.886], [0.216, 4.166, 21.711], [7.216, 2.69, 23.094], [4.203, 3.253, 18.718], [8.909, 0.172, 19.923], [8.966, 6.65, 23.479], [3.732, 7.642, 19.257], [0.204, 6.837, 19.378], [10.206, 8.518, 16.744], [8.817, 8.194, 14.456], [7.3, 0.608, 17.531], [1.97, 3.842, 23.52], [7.221, 1.437, 21.508], [5.916, 9.626, 17.534], [3.725, 6.692, 21.514], [0.209, 1.44, 21.513], [9.005, 5.487, 19.946], [5.469, 5.281, 21.996], [0.214, 9.412, 21.714], [7.22, 6.69, 21.517], [9.482, 3.287, 16.611], [3.715, 9.412, 21.707], [8.965, 3.841, 23.528], [8.898, 4.233, 18.245], [0.173, 1.172, 19.373], [3.718, 7.943, 23.1], [3.243, 9.937, 15.551], [0.216, 7.945, 23.107], [8.967, 5.282, 22.004], [1.815, 7.952, 19.264], [5.468, 1.398, 23.46], [7.217, 7.942, 23.104], [3.716, 1.437, 21.508], [5.823, 8.206, 19.161], [7.219, 9.409, 21.71], [5.468, 6.648, 23.473], [8.692, 7.308, 16.57], [0.215, 2.694, 23.098], [9.26, 2.67, 19.437], [5.468, 0.026, 21.991], [0.219, 6.693, 21.522], [8.965, 9.093, 23.532], [1.965, 0.029, 21.997], [5.464, 3.84, 23.52], [7.309, 6.932, 19.514], [3.751, 7.874, 15.863], [7.472, 5.758, 17.822], [8.996, 5.758, 15.319], [1.965, 1.402, 23.464], [8.965, 0.029, 21.998], [7.415, 1.467, 19.395], [1.97, 5.282, 21.998], [1.669, 2.45, 18.784], [8.963, 1.399, 23.471], [10.431, 5.651, 17.689], [5.692, 5.568, 19.859], [5.449, 4.924, 16.096], [3.575, 1.278, 16.903], [3.687, 0.499, 12.397], [4.377, 3.25, 14.637], [9.729, 0.025, 15.072], [2.239, 4.268, 16.523], [8.338, 6.432, 13.544], [2.798, 2.49, 15.393], [4.186, 6.463, 13.704], [6.911, 8.155, 16.574], [5.516, 0.616, 19.554], [6.475, 7.108, 13.284], [2.222, 7.528, 13.084], [8.435, 1.68, 16.083], [3.4, 5.948, 15.624], [0.952, 8.865, 13.918], [5.305, 8.185, 14.494], [0.371, 4.846, 15.614], [5.288, 9.989, 15.692], [6.97, 2.727, 15.34]]}, "structure_after_r2SCAN": {"cell_angstrom": [10.5, 10.5, 29.0], "elements": "O Si O Si O O Si Si O Si O Si O O O O Si O O O O Si Si O O O Si O O O O O Si O O O O Si O O O O Si O O Si Si Si O O O Si O O Si O O O O O O Si Si O O O O O Si Si Si Si O O O O O Hf O Hf O Hf O O O O Hf O O O Hf O O O Hf Hf O O O O O Hf O O O Hf O O O O O Hf Hf Hf Hf Hf Hf O O Hf O O O O Hf Hf O Hf O O Hf O Hf O O O O Hf Hf Hf O O O O O O Sc O O O Sc Sc O O O O Sc Sc Sc O Sc Sc O O", "tags": "11000111100000111010100001100110101010001001010000001100100111111111110012121112111122121221121111122122122212211212212221221212222211112212121111111111111111111111", "positions_angstrom": [[3.002, 10.35, 10.699], [5.803, 3.862, 14.781], [5.775, 4.204, 5.729], [0.482, 7.724, 6.372], [7.397, 4.171, 7.739], [2.876, 3.684, 10.108], [6.693, 1.198, 10.824], [-0.014, 10.165, 16.357], [0.763, 3.198, 14.439], [7.151, 4.893, 6.292], [1.87, 5.605, 8.608], [2.647, 4.184, 8.618], [4.549, 8.046, 6.63], [10.038, 4.964, 7.604], [6.837, 2.477, 9.807], [6.399, 4.787, 13.549], [5.807, 7.164, 10.035], [0.224, 9.252, 5.828], [7.342, 7.788, 10.052], [6.677, 8.81, 7.743], [4.294, 4.554, 12.205], [1.114, 0.074, 6.281], [10.056, 5.0, 5.973], [2.691, 8.866, 8.533], [0.391, 0.531, 7.649], [2.212, 7.915, 11.097], [2.9, 4.186, 11.621], [0.072, 7.45, 7.948], [1.223, 1.496, 5.499], [10.215, 5.756, 10.102], [7.978, 1.338, 11.847], [8.544, 4.627, 5.468], [3.105, 8.851, 10.124], [0.797, 4.043, 5.492], [2.244, 2.874, 12.367], [3.434, 2.932, 5.784], [6.915, 10.34, 9.939], [5.918, 7.465, 7.261], [4.088, 4.281, 7.883], [10.306, 6.548, 5.49], [1.534, 10.379, 16.489], [8.363, 1.619, 7.834], [0.286, 5.98, 8.628], [0.048, 1.442, 12.536], [2.669, 10.062, 6.334], [0.678, 2.861, 12.864], [9.507, 0.617, 8.456], [7.537, 9.067, 9.089], [5.611, 6.534, 8.554], [2.092, 7.518, 6.32], [8.942, 9.605, 8.561], [4.738, 3.371, 6.686], [5.385, 1.188, 11.736], [9.85, 0.964, 10.032], [7.131, 2.637, 8.224], [1.788, 3.089, 7.746], [10.045, 6.547, 12.55], [5.706, 2.26, 7.457], [6.842, 6.506, 6.324], [10.274, 3.964, 12.071], [4.669, 8.29, 10.264], [9.446, 0.735, 11.579], [5.342, 5.795, 12.694], [5.812, 6.027, 11.141], [1.839, 5.436, 11.832], [2.72, 0.958, 14.166], [3.723, 9.207, 13.455], [9.437, 9.74, 12.257], [9.879, 9.325, 13.766], [0.209, 5.468, 11.598], [1.808, 2.898, 6.108], [3.081, 8.616, 6.968], [9.869, 0.807, 17.332], [1.884, 9.3, 23.333], [6.955, 3.406, 18.279], [5.384, 9.298, 23.329], [3.834, 9.649, 18.048], [2.417, 4.352, 18.347], [3.708, 6.093, 17.887], [3.635, 2.901, 22.895], [1.837, 0.338, 19.685], [3.454, 1.198, 18.722], [8.874, 8.0, 18.669], [1.599, 6.209, 14.645], [3.637, 4.37, 21.504], [7.136, 4.369, 21.513], [5.52, 4.754, 17.954], [1.893, 6.857, 23.277], [1.573, 5.507, 19.692], [0.134, 4.373, 21.516], [7.134, 2.896, 22.899], [4.154, 3.382, 18.589], [8.833, 0.344, 19.742], [8.884, 6.856, 23.284], [3.669, 7.79, 19.037], [0.126, 7.018, 19.168], [10.186, 8.624, 16.637], [8.777, 8.252, 14.356], [7.237, 0.768, 17.358], [1.888, 4.049, 23.325], [7.138, 1.644, 21.313], [5.862, 9.795, 17.365], [3.642, 6.898, 21.318], [0.127, 1.647, 21.318], [8.923, 5.664, 19.756], [5.387, 5.488, 21.801], [0.132, 9.619, 21.519], [7.137, 6.897, 21.322], [9.424, 3.407, 16.477], [3.633, 9.618, 21.512], [8.882, 4.048, 23.333], [8.816, 4.392, 18.07], [0.1, 1.331, 19.18], [3.636, 8.15, 22.905], [3.165, 10.004, 15.451], [0.134, 8.152, 22.912], [8.884, 5.489, 21.808], [1.76, 8.096, 19.07], [5.386, 1.605, 23.265], [7.134, 8.149, 22.909], [3.633, 1.644, 21.313], [5.74, 8.365, 18.974], [7.136, 9.616, 21.514], [5.386, 6.854, 23.278], [8.647, 7.427, 16.387], [0.133, 2.901, 22.903], [9.196, 2.831, 19.253], [5.385, 0.232, 21.796], [0.136, 6.899, 21.327], [8.882, 9.3, 23.337], [1.883, 0.236, 21.802], [5.382, 4.046, 23.325], [7.232, 7.103, 19.314], [3.708, 7.961, 15.808], [7.381, 5.916, 17.637], [8.908, 5.832, 15.179], [1.882, 1.609, 23.269], [8.883, 0.236, 21.802], [7.343, 1.626, 19.206], [1.887, 5.489, 21.803], [1.615, 2.579, 18.603], [8.88, 1.606, 23.276], [10.306, 5.843, 17.486], [5.606, 5.75, 19.688], [5.362, 4.986, 15.962], [3.555, 1.408, 16.764], [3.645, 0.564, 12.336], [4.341, 3.269, 14.504], [9.674, 0.085, 14.936], [2.169, 4.366, 16.399], [8.263, 6.482, 13.41], [2.734, 2.569, 15.276], [4.153, 6.535, 13.653], [6.879, 8.318, 16.436], [5.455, 0.754, 19.409], [6.421, 7.206, 13.207], [2.196, 7.603, 13.019], [8.428, 1.787, 15.91], [3.345, 6.035, 15.545], [0.926, 8.933, 13.887], [5.258, 8.28, 14.408], [0.299, 4.946, 15.468], [5.212, 10.105, 15.534], [6.926, 2.814, 15.233]]}, "run_times": ["melt and quench of 2 cells with the learned potential PET-MAD, 64 runs (164 atoms): 3,988 to 5,623 s each on 4 vCPUs (AMD EPYC).", "r²SCAN relaxation, 127 runs (164 atoms): 100 to 1,087 s each on 16 vCPUs (AMD EPYC, Intel Xeon).", "HSE06 single point, 4 runs (164 atoms): 388 to 533 s each on 16 vCPUs (AMD EPYC)."]}